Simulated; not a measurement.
{"formula": "Nb3Sb2Te5", "space_group": "I-43m", "property": "phonon spectrum", "method": {"name": "harmonic phonons by finite displacements in r²SCAN", "program": "The DFT code for the forces and phonopy 4.13 for the interpolation, with our own scripts for the force constants and sums", "known_error": "In our tests of r²SCAN on insulators without moments, the highest optical frequency at Γ, without any longitudinal shift, was typically 1.3% from the measured one (91 crystals) and the entropy at 298 K 1.2% (62), with nine in ten within about 6 and 4%, but one soft polar mode was 30% too low."}, "notes": ["The force constants are from frozen waves at 3 distinct wavevectors, on a superlattice that is at least 17 Å across.", "The LO–TO splitting is from Born charges and ε∞ found by perturbation theory with r²SCAN.", "The sums over the modes are given whether or not the crystal survives to each temperature, and leave out anharmonicity and thermal expansion.", "An instability between the calculated wavevectors could be missed, as could a weak one to a uniform strain.", "The Debye temperature is that of a Debye spectrum with the same mean frequency, and can lie far from the usual one, which rests on the sound waves.", "The dispersion's lines are in the reciprocal axes of the conventional cell, and run from Γ up to the wave that doubles the primitive cell. A point with * is interpolated, which is least sure for the lowest branches, and can make a real mode imaginary. At ζ = 0 the longitudinal modes have their shift for that direction.", "The values leave out spin–orbit coupling."], "caution": "The crystal's structure or ground state is in some doubt; see the notes after the results.", "values": {"has_imaginary_modes": false, "highest_frequency_cm-1": 246, "optical_frequencies_at_gamma_cm-1": [73, 98, 98, 98, 108, 108, 108, 111, 111, 111, 115, 115, 115, 118, 118, 118, 119, 119, 127, 128, 128, 130, 130, 130, 145, 145, 145, 147, 147, 147, 150, 150, 150, 154, 154, 154, 170, 170, 176, 199, 199, 199, 214, 214, 214, 223, 223, 223, 224, 224, 224, 229, 229, 229, 238, 238, 246], "frequencies_at_zone_boundary_cm-1": {"N": [60, 63, 67, 68, 91, 92, 94, 96, 99, 102, 104, 104, 108, 110, 110, 111, 112, 113, 119, 120, 129, 131, 134, 134, 135, 135, 138, 140, 143, 145, 145, 145, 146, 147, 148, 150, 153, 154, 159, 165, 166, 171, 202, 203, 206, 214, 217, 220, 221, 222, 222, 223, 225, 226, 228, 228, 230, 240, 242, 244], "H": [80, 80, 80, 87, 87, 87, 96, 96, 96, 96, 96, 96, 105, 105, 105, 126, 126, 126, 128, 128, 128, 129, 129, 130, 130, 130, 134, 134, 139, 143, 143, 147, 147, 147, 153, 155, 155, 155, 155, 155, 155, 164, 203, 203, 203, 215, 215, 215, 223, 223, 223, 227, 227, 227, 232, 232, 232, 237, 246, 246]}, "dispersion_cm-1": {"(ζ, 0, 0)": {"ζ = 0": [0, 0, 0, 73, 98, 98, 98, 108, 108, 108, 111, 111, 112, 115, 115, 115, 118, 118, 118, 119, 119, 127, 128, 128, 130, 130, 132, 145, 145, 145, 147, 147, 147, 150, 150, 151, 154, 154, 154, 170, 170, 176, 199, 199, 200, 214, 214, 214, 223, 223, 224, 224, 224, 227, 229, 229, 232, 238, 238, 246], "ζ = 1/2*": [51, 51, 76, 78, 92, 92, 94, 97, 98, 99, 99, 106, 106, 109, 111, 111, 119, 119, 120, 124, 130, 132, 132, 134, 134, 135, 135, 140, 140, 145, 146, 147, 147, 147, 150, 150, 154, 155, 155, 159, 169, 171, 201, 201, 203, 216, 216, 219, 221, 222, 222, 224, 224, 226, 228, 231, 231, 240, 242, 245], "ζ = 1": [80, 80, 80, 87, 87, 87, 96, 96, 96, 96, 96, 96, 105, 105, 105, 126, 126, 126, 128, 128, 128, 129, 129, 130, 130, 130, 134, 134, 139, 143, 143, 147, 147, 147, 153, 155, 155, 155, 155, 155, 155, 164, 203, 203, 203, 215, 215, 215, 223, 223, 223, 227, 227, 227, 232, 232, 232, 237, 246, 246]}, "(ζ, ζ, 0)": {"ζ = 0": [0, 0, 0, 73, 98, 98, 98, 108, 108, 108, 111, 111, 112, 115, 115, 115, 118, 118, 118, 119, 119, 127, 128, 128, 130, 130, 132, 145, 145, 145, 147, 147, 147, 150, 150, 151, 154, 154, 154, 170, 170, 176, 199, 199, 200, 214, 214, 214, 223, 223, 224, 224, 224, 227, 229, 229, 232, 238, 238, 246], "ζ = 1/4*": [32, 37, 58, 76, 88, 95, 97, 101, 101, 102, 106, 107, 108, 110, 112, 115, 116, 117, 119, 127, 128, 130, 130, 131, 133, 134, 135, 142, 144, 145, 145, 146, 146, 148, 149, 150, 152, 156, 156, 167, 168, 174, 200, 201, 201, 215, 215, 217, 221, 223, 224, 224, 225, 225, 228, 229, 231, 239, 240, 245], "ζ = 1/2": [60, 63, 67, 68, 91, 92, 94, 96, 99, 102, 104, 104, 108, 110, 110, 111, 112, 113, 119, 120, 129, 131, 134, 134, 135, 135, 138, 140, 143, 145, 145, 145, 146, 147, 148, 150, 153, 154, 159, 165, 166, 171, 202, 203, 206, 214, 217, 220, 221, 222, 222, 223, 225, 226, 228, 228, 230, 240, 242, 244]}, "(ζ, ζ, ζ)": {"ζ = 0": [0, 0, 0, 73, 98, 98, 98, 108, 108, 108, 111, 111, 112, 115, 115, 115, 118, 118, 118, 119, 119, 127, 128, 128, 130, 130, 132, 145, 145, 145, 147, 147, 147, 150, 150, 151, 154, 154, 154, 170, 170, 176, 199, 199, 200, 214, 214, 214, 223, 223, 224, 224, 224, 227, 229, 229, 232, 238, 238, 246], "ζ = 1/2*": [72, 72, 72, 72, 72, 81, 81, 81, 99, 106, 110, 110, 110, 117, 117, 120, 120, 120, 122, 127, 127, 127, 131, 131, 136, 136, 136, 138, 138, 138, 141, 141, 141, 149, 149, 149, 154, 154, 165, 165, 165, 167, 206, 207, 207, 217, 217, 217, 220, 220, 220, 225, 225, 225, 226, 226, 226, 242, 242, 242], "ζ = 1": [80, 80, 80, 87, 87, 87, 96, 96, 96, 96, 96, 96, 105, 105, 105, 126, 126, 126, 128, 128, 128, 129, 129, 130, 130, 130, 134, 134, 139, 143, 143, 147, 147, 147, 153, 155, 155, 155, 155, 155, 155, 164, 203, 203, 203, 215, 215, 215, 223, 223, 223, 227, 227, 227, 232, 232, 232, 237, 246, 246]}}, "density_of_states": {"bin_width_cm-1": 20, "percent_of_modes": [0, 0, 1, 5, 9, 15, 17, 18, 5, 0, 10, 16, 3]}, "mean_frequency_cm-1": 153, "mean_frequency_by_element_cm-1": {"Nb": 202, "Sb": 136, "Te": 130}, "debye_temperature_of_the_mean_frequency_K": 293, "widest_gap_cm-1": 23, "branch_groups": [{"branches": 42, "range_cm-1": [0, 176], "kinetic_energy_percent": {"Te": 66, "Sb": 26}}, {"branches": 3, "range_cm-1": [199, 207], "kinetic_energy_percent": {"Nb": 76, "Te": 16}}, {"branches": 15, "range_cm-1": [214, 246], "kinetic_energy_percent": {"Nb": 82, "Te": 11}}], "zero_point_energy_meV_per_atom": 28.4, "vibrational_free_energy_meV_per_atom": {"50 K": 28, "100 K": 24, "200 K": 4, "298 K": -27, "600 K": -165, "1000 K": -408}, "vibrational_entropy_J_per_K_mol_atoms": {"50 K": 3.2, "100 K": 11.7, "200 K": 25.6, "298 K": 34.8, "600 K": 51.8, "1000 K": 64.4}, "isochoric_heat_capacity_J_per_K_mol_atoms": {"50 K": 7.6, "100 K": 16.9, "200 K": 22.4, "298 K": 23.7, "600 K": 24.6, "1000 K": 24.8}, "isochoric_specific_heat_at_298_K_J_per_g_K": 0.205, "mean_on_site_force_constant_N_per_m": {"Nb": 235, "Sb": 143, "Te": 138}, "rms_displacement_along_one_axis_at_298_K_Å": {"Nb": 0.058, "Sb": 0.069, "Te": 0.069}, "rms_displacement_along_one_axis_at_0_K_Å": {"Nb": 0.032, "Sb": 0.034, "Te": 0.033}}, "structure": {"cell": {"a": 9.892}, "sites": [["Nb", "12e", 0.3429, 0, 0], ["Sb", "8c", 0.1659, 0.1659, 0.1659], ["Te", "8c", 0.3368, 0.3368, 0.3368], ["Te", "12d", 0.25, 0.5, 0]], "relaxed_in": "r²SCAN", "starting_structure": "a calculated one from the Materials Project"}, "ground_state": {"method": "r²SCAN", "program": "dft", "energy_above_hull_meV_per_atom": 6, "magnetic_order": "none"}, "notes_on_the_results": {"notes": ["The optical frequencies at Γ are without the shift of the longitudinal modes, which takes none above the highest.", "The zone's boundary is listed only where a wave doubles the cell. The softest mode there has 64% of its kinetic energy on Te, 22% on Nb and 14% on Sb, and moves the atoms mostly across the wavevector. Te moves furthest.", "The remaining notes are on the crystal's structure and ground state.", "Without spin–orbit coupling, a narrow gap in r²SCAN of a compound of Sb, Te, Hg or Tl can be too wide as well as too narrow."]}, "run_times": {"this_property": ["r²SCAN single point (20 atoms, 4×4×4 k-mesh): 32 s on 4 vCPUs (AMD EPYC).", "r²SCAN single point, 30 runs: from 26 s (20 atoms, 4×4×4 k-mesh) to 1.7 min (40 atoms, 32 k-points) on 16 vCPUs (AMD EPYC), summing to 28 min.", "r²SCAN DFPT permittivity and Born charges with their ground state (20 atoms, 4×4×4 k-mesh, further k-points of its own for the field's response): 1.7 min on 16 vCPUs (AMD EPYC).", "phonopy, phonon spectrum and thermal properties from given force constants (20 atoms): 3 s on 4 vCPUs (Intel Xeon).", "phonopy, phonon density of states from given force constants (20 atoms): 2 s on 4 vCPUs (Intel Xeon).", "phonopy, phonon dispersion from given force constants (20 atoms): 2 s on 4 vCPUs (Intel Xeon).", "Together these used 8.0 vCPU-hours."]}}